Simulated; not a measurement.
{"formula": "Cs2NaLuBi2", "space_group": "Ibam", "property": "refractive index and optical absorption", "method": {"name": "r²SCAN with spin–orbit coupling, by independent particles, with the shift that would give HSE06's gap without the coupling, and without excitons, local fields or phonons", "program": "dft", "known_error": "In our tests it missed 15 measured gaps of compounds of Tl, Pb or Bi by 0.4 eV on average, mostly too low, and eight refractive indices were 4% too high."}, "notes": ["Each transition is smeared by 0.1 eV, which limits how well an onset is placed.", "The remaining notes are on the crystal's structure and ground state.", "Without spin–orbit coupling, the gap in r²SCAN+rVV10 of a compound of Pb, Bi or Po can be far wider than the real one, as it is in PbTe and Bi₂Te₃.", "With spin–orbit coupling a gap in r²SCAN+rVV10 is usually too narrow, so it needn't be nearer the real one than the gap without."], "values": {"refractive_index_at_long_wavelengths": 2.67, "electronic_permittivity": 7.12, "refractive_index_at_589_nm": 3.6, "refractive_index_at_589_nm_by_polarisation": {"along a": 3.45, "along b": 3.47, "along c": 3.93}, "birefringence_at_long_wavelengths": 0.175, "birefringence_at_589_nm": 0.486, "abbe_number": null, "onset_of_direct_absorption_at_1_per_μm_eV": 1.68, "onset_above_band_gap_eV": 0.53, "onset_of_direct_absorption_at_10_per_μm_eV": 2.02, "direct_absorption_at_589_nm_per_μm": 16, "efficiency_of_an_ideal_solar_cell_0.5_μm_thick_by_direct_absorption_percent": 18.6}, "structure": {"cell": {"a": 7.598, "b": 17.593, "c": 7.508}, "sites": [["Cs", "8j", 0.2181, 0.1788, 0], ["Na", "4a", 0, 0, 0.25], ["Lu", "4b", 0.5, 0, 0.25], ["Bi", "8j", 0.2239, 0.4047, 0]], "relaxed_in": "r²SCAN+rVV10", "starting_structure": "a guess, made by putting other elements into another crystal's structure, and relaxing or resizing it with learned potentials"}, "ground_state": {"method": "r²SCAN+rVV10", "program": "dft", "energy_above_hull_meV_per_atom": 0, "magnetic_order": "none"}, "notes_on_the_results": {"notes": ["Every transition is moved up by 0.17 eV, which without the coupling would make the least direct gap 1.74 eV, as in HSE06. The coupling narrows r²SCAN's least direct gap by 0.19 eV, to 1.38 eV, which the shift makes 1.55 eV. It narrows r²SCAN's band gap by 0.15 eV, and the same change turns the 1.30 eV in HSE06 into 1.15 eV.", "Some polarisation reaches 1 per μm at 1.61 eV, and at 1.78 eV all of them do, a spread of 0.17 eV. By axis, it is first reached at 1.78 eV along a, 1.61 eV along b and 1.67 eV along c.", "Up to 9 eV, the mean ε₂, smoothed by 0.1 eV, has a peak of 9.3 at 3.3 eV.", "Light of 589 nm lies above the direct gap, so the index there is the real part of a complex one, which we haven't tested and which can change fast with the wavelength. The mean index doesn't rise from 656 nm to 486, where it is 3.43 and 3.04, so it has no Abbe number.", "Sunlight (AM1.5G) offers 42.4 mA/cm² above the band gap of 1.15 eV, of which a film 500 nm thick on a mirror, with no reflection at its front, absorbs 24.0 by direct transitions. With only the radiative loss of a perfect absorber with that gap, a film's efficiency would be 18.6%. With so indirect a gap a real film also absorbs with a phonon's help, as silicon does, and could be far more efficient.", "Without the coupling, by the same functional and shift, absorption would reach 1 per μm at 1.98 eV, which is 0.68 eV above its band gap of 1.30 eV; the spread between polarisations would be 0.35 eV; at 589 nm the absorption would be 4.5 per μm and the index 3.50; a film's efficiency would be 15.4%."]}, "run_times": {"this_property": ["r²SCAN single point, 2 runs (12 atoms): 16 s (3×3×3 k-mesh) and 23 s (75 k-points) on 4 vCPUs (Intel Xeon).", "r²SCAN single point with band energies, 2 runs (12 atoms, 3×3×3 k-mesh): 14 s (bands at 46 k-points) and 30 s (bands at 43 k-points) on 16 vCPUs (Intel Xeon).", "r²SCAN single point with band energies (12 atoms, 3×3×3 k-mesh, bands at 20 k-points): 28 s on 4 vCPUs (Intel Xeon).", "HSE06 single point with band energies (12 atoms, 32 k-points, bands at 5 k-points): 35 s on 32 vCPUs (Intel Xeon).", "r²SCAN+SOC single point with band energies (12 atoms, 3×3×3 k-mesh, with a search for the band edges over many further k-points): 13 s on 16 vCPUs (AMD EPYC).", "r²SCAN+SOC single point with independent-particle optics (12 atoms, 32 k-points, 864-point k-mesh for the optics, 352 bands): 17 min on 16 vCPUs (Intel Xeon).", "r²SCAN single point with independent-particle optics (12 atoms, 32 k-points, 864-point k-mesh for the optics, 176 bands): 95 s on 16 vCPUs (Intel Xeon).", "r²SCAN single point with independent-particle optics (12 atoms, 32 k-points, 176 bands, k·p interpolation between the k-points): 2.5 min on 4 vCPUs (Intel Xeon).", "Together these used 5.7 vCPU-hours."]}}